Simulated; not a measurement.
{"formula": "Ti2VS4", "space_group": "C2/m", "property": "band gap", "method": {"name": "HSE06, without phonons or spin–orbit coupling", "program": "our DFT code", "known_error": "In our tests on 44 magnetic insulators of 3d metals, HSE06 missed the measured gap, mostly an edge of absorption, by 0.7 eV on average, and was usually too wide."}, "notes": ["Whether the gap is direct is judged in the zone of the magnetic cell, which is 4 times as large as the crystal's primitive cell and folds its bands.", "HSE06 can open a false gap in a magnetic chalcogenide, pnictide or intermetallic compound of V, Cr, Fe, Co or Ni that is really a metal, or make a real gap far too wide: in one of our tests three times the measured one.", "The remaining notes are on the crystal's structure and ground state.", "Without a U, r²SCAN can turn an insulating sulfide or selenide with moments into a metal, as r²SCAN did GaV₄S₈ in our tests, though most such metals had no gap in HSE06 either.", "r²SCAN can give a metal moments that are too large, or that the real one lacks, and can choose the wrong order."], "caution": "The crystal's structure or ground state is in some doubt; see the notes after the results.", "structure": {"cell": {"a": 13.042, "b": 3.395, "c": 6.038, "beta": 116.67}, "sites": [["Ti", "4i", 0.2561, 0, 0.2833], ["V", "2a", 0, 0, 0], ["S", "4i", 0.1181, 0, 0.4473], ["S", "4i", 0.3679, 0, 0.0289]], "relaxed_in": "r²SCAN", "starting_structure": "a calculated one from the Materials Project"}, "values": {"band_gap_eV": 0.55, "gap_type": "indirect", "least_direct_gap_eV": 0.87}, "ground_state": {"method": "r²SCAN", "program": "our DFT code", "energy_above_hull_meV_per_atom": 0, "band_gap_eV": 0.0, "magnetic_order": "antiferromagnetic"}, "repeats": [{"of": "relaxation and ground state", "report": ["VASP relaxed Ti₂VS₄ again in r²SCAN, from our DFT code's structure but with its own starting spins, with VASP's own PAW files and energies of the elements. Our DFT code's values are in brackets.", "It has space group C2/m, with a = 13.023 Å (13.042 Å), b = 3.395 Å (3.395 Å), c = 6.045 Å (6.038 Å), β = 116.62° (116.67°), and no atom shifted by more than 0.010 Å within the cell.", "Formation energy: −1.567 eV per atom (−1.560).", "Volume: 17.07 Å³ per atom (17.06).", "Gap in HSE06: 0.00 eV (0.55).", "Gap in r²SCAN: 0.00 eV (0.00).", "Net moment: 0.00 μB per formula unit (0.00).", "Largest site moment: 1.99 μB (1.99).", "Magnetism: antiferromagnetic, with no net moment. Spins are opposed in all of the V–V pairs at 3.40 Å. The spins form alternating (1 1 −1) layers, 3.0 Å apart. The moments within atomic spheres, whose radii are about 0.4 of each atom's shortest bond and so grow with it, are Ti ±0.32, V ±1.99 μB.", "This is the lowest state found from 12 collinear starts. On the structure relaxed from parallel spins, rougher runs with fewer k-points give the states these energies in meV per V, by the share of V–V pairs that are opposed: this order (all at 3.45 Å, all at 6.07 Å and half at 6.70 Å), −51; all at 3.45 Å, none at 6.07 Å and half at 6.70 Å, −50; all at 3.45 Å, half at 6.07 Å and half at 6.70 Å, −49; half at 3.45 Å, all at 6.07 Å and 3/4 at 6.70 Å, −36; parallel on V with Ti opposed, 0. With each relaxed and with the full k-points, this state lies 78 meV per V below the state whose large V spins are parallel. The list leaves out further states, from −31 up.", "This order strains the crystal by up to 0.2% and shifts atoms by up to 0.04 Å, which is averaged out in the structure above."], "run_times": {"this_calculation": ["The learned potential PET-OMat, finite-difference Hessian to precondition DFT's relaxation, 5 runs: from 10 s (7 atoms) to 14 s (28 atoms) on 4 vCPUs (AMD EPYC), summing to 62 s."]}}], "notes_on_the_results": {"notes": ["The structure was relaxed as a metal's, since r²SCAN leaves it no gap.", "The remaining notes are on the crystal's structure and ground state.", "In its magnetic order, a distortion shifts atoms by up to 0.05 Å, which is averaged out in the structure that is given."]}, "run_times": {"this_property": ["Our DFT code, HSE06 single point with band energies (28 atoms, 32 k-points, bands at 12 k-points, spin-polarised): 3.0 min on 32 vCPUs (AMD EPYC).", "Our DFT code, PBEsol+U single point (28 atoms, 8 k-points, spin-polarised): 74 s on 4 vCPUs (AMD EPYC).", "Our DFT code, PBEsol+U search for the lowest filling of the orbitals (28 atoms, 8 k-points, spin-polarised, light settings): 11 min on 4 vCPUs (AMD EPYC).", "Our DFT code, PBEsol+U single point (28 atoms, 8 k-points, spin-polarised): 15 s on 4 vCPUs (AMD EPYC).", "Our DFT code, HSE06 single point with band energies, 2 runs (28 atoms, 32 k-points, spin-polarised): 3.0 min (bands at 7 k-points) and 3.1 min (bands at 12 k-points) on 32 vCPUs (AMD EPYC).", "Together these used 5.7 vCPU-hours."]}}